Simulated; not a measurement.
{"formula": "Mg2Ag4Ga", "space_group": "P1", "property": "plasma frequency and Fermi velocity", "method": {"name": "r²SCAN", "program": "The DFT code and BoltzTraP2 26.3.1", "known_error": "In our tests on 28 metals, its plasma frequencies missed the measured ones by 13% in the median and were mostly too high, most of all in the magnets Fe and FeSn, at 1.7 and 2.6 times the measured."}, "notes": ["BoltzTraP2 interpolated the bands from 9440 irreducible k-points. The sums over the Fermi surface are at 300 K, without spin–orbit coupling. The plasma frequency is Drude's, unscreened. All electrons are taken to have one mean free path λ, which isn't calculated. Correlations that make electrons heavier are left out."], "values": {"plasma_frequency_eV": 5.83, "rms_fermi_velocity_1e5_m_per_s": 9.41, "resistivity_times_mean_free_path_1e-16_ohm_m2": 14.5, "lowest_plasma_frequency_eV": 5.43, "highest_plasma_frequency_eV": 6.27, "resistivity_times_mean_free_path_along_best_axis_1e-16_ohm_m2": 12.9, "resistivity_times_mean_free_path_along_worst_axis_1e-16_ohm_m2": 16.5}, "structure": {"cell": {"a": 5.827, "b": 7.071, "c": 7.12, "alpha": 118.76, "beta": 89.15, "gamma": 103.21}, "sites": [["Mg", "1a", 0, 0, 0], ["Mg", "1a", 0.0553, 0.1267, 0.4853], ["Mg", "1a", 0.1829, 0.6745, 0.1319], ["Mg", "1a", 0.5571, 0.1197, 0.4658], ["Ag", "1a", 0.2367, 0.8174, 0.5827], ["Ag", "1a", 0.3532, 0.3981, 0.3125], ["Ag", "1a", 0.3358, 0.2761, 0.8724], ["Ag", "1a", 0.4947, 0.0024, 0.0257], ["Ag", "1a", 0.7294, 0.8079, 0.5697], ["Ag", "1a", 0.6955, 0.7063, 0.1301], ["Ag", "1a", 0.8199, 0.2658, 0.883], ["Ag", "1a", 0.918, 0.5455, 0.7165], ["Ga", "1a", 0.4348, 0.5745, 0.741], ["Ga", "1a", 0.8546, 0.411, 0.3014]], "relaxed_in": "r²SCAN", "starting_structure": "a calculated one from the Alexandria database"}, "ground_state": {"method": "r²SCAN", "program": "dft", "energy_above_hull_meV_per_atom": 45, "magnetic_order": "none"}, "notes_on_the_results": {"notes": ["The plasma frequency is 6.27 eV at 11° from c, 5.74 at 18° from the normal to the bc plane and 5.43 at 22° from [1−1−1], with a root mean square of 5.83. On their own k-mesh, these sums have 0.26 states per eV and atom at the Fermi level.", "The resistivity times λ is 12.9 × 10⁻¹⁶ Ω m² at 9° from c, 14.6 at 5° from the normal to the bc plane and 16.5 at 16° from the normal to the ac plane, with a harmonic mean of 14.5."]}, "run_times": {"this_property": ["r²SCAN single point with band energies, 23 runs (14 atoms, 210 k-points): from 24 s (bands at 170 k-points) to 3.9 min (bands at 858 k-points) on 16 vCPUs, summing to 51 min.", "BoltzTraP2, band interpolation and Boltzmann transport, 3 runs (14 atoms, 6 bands): from 7 s (170 irreducible k-points) to 17 s (1,145 irreducible k-points) on 4 vCPUs (AMD EPYC), summing to 34 s.", "BoltzTraP2, band interpolation and Boltzmann transport, 2 runs (14 atoms, 6 bands): 26 s (3,314 irreducible k-points) and 3.9 min (9,440 irreducible k-points) on 32 vCPUs (AMD EPYC).", "Together these used 16 vCPU-hours."]}}